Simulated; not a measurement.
{"formula": "MnCr2Se6", "space_group": "C2/m", "property": "electric field gradients and quadrupole couplings", "method": {"name": "r²SCAN+rVV10", "program": "dft", "known_error": "In our tests on 74 crystals, none a known magnet or with a U, 83 quadrupole couplings lay typically 10% from the measured ones, but small ones can be far off, and in four salts with nearly degenerate d orbitals Fe's Mössbauer splittings were mostly 1.6 to 3 times too large."}, "notes": ["The gradients are for atoms at rest. Vzz is the tensor's principal value of largest size. A coupling is the size of eQVzz/h, for the isotope's tabulated quadrupole moment Q (Stone, IAEA, INDC(NDS)-0833, 2021). A site's number counts its element's sites in the structure's order.", "The gradients are those of the magnetic state, whose order, uneven filling of the orbitals or slight distortion can give a site a gradient or an asymmetry that the structure's symmetry forbids. Where it makes a site's atoms differ, the largest is given. An NQR line leaves out the hyperfine field of that order, which would split it.", "The remaining notes are on the crystal's structure and ground state.", "Without a U, r²SCAN+rVV10 can turn an insulating sulfide or selenide with moments into a metal, as r²SCAN did GaV₄S₈ in our tests, though most such metals had no gap in HSE06 either.", "r²SCAN+rVV10 can give a metal moments that are too large, or that the real one lacks, and can choose the wrong order."], "caution": "Some of these results are doubtful; see the notes after them.", "structure": {"cell": {"a": 12.906, "b": 3.535, "c": 8.343, "beta": 104.61}, "sites": [["Mn", "2a", 0, 0, 0], ["Cr", "4i", 0.3315, 0, 0.6628], ["Se", "4i", 0.0285, 0, 0.3052], ["Se", "4i", 0.3072, 0, 0.3591], ["Se", "4i", 0.3628, 0, 0.9713]], "relaxed_in": "r²SCAN+rVV10", "starting_structure": "a calculated one from the Alexandria database"}, "values": {"sites": {"Mn": {"Vzz_1e21_V_per_m2": 0.14, "asymmetry": 0.49, "Vzz_axis": "towards a neighbouring Se", "isotope": "55Mn", "quadrupole_coupling_size_MHz": 1.12, "highest_NQR_line_MHz": 0.323}, "Cr": {"Vzz_1e21_V_per_m2": -0.54, "asymmetry": 0.31, "isotope": "53Cr", "quadrupole_coupling_size_MHz": 1.95, "highest_NQR_line_MHz": 0.989}, "Se1": {"Vzz_1e21_V_per_m2": 9.17, "asymmetry": 0.43}, "Se2": {"Vzz_1e21_V_per_m2": -3.63, "asymmetry": 0.24}, "Se3": {"Vzz_1e21_V_per_m2": -8.1, "asymmetry": 0.0}}}, "ground_state": {"method": "r²SCAN+rVV10", "program": "dft", "energy_above_hull_meV_per_atom": 17, "magnetic_order": "ferromagnetic"}, "notes_on_the_results": {"notes": ["At Mn, a coarser mesh of k-points changes the gradient by 5%.", "By Löwdin's projections, Mn's d orbitals hold 5.47 electrons, and dxy + dx²−y² − (dxz + dyz)/2 − dz² is −0.02, with z along the axis of Vzz. These counts move charge from anions to cations, so they compare only between sites with like neighbours, and to about 0.03 electron. A positive imbalance makes Vzz more positive, but uneven p orbitals, which aren't counted, often outweigh it.", "At Cr, Se1, Se2 and Se3, a coarser mesh of k-points may change the gradient by up to a quarter, or by 0.04 × 10²¹ V/m² where it is small."]}, "run_times": {"this_property": ["r²SCAN+rVV10 single point with electric field gradients, 2 runs (9 atoms, spin-polarised): 97 s (1,120 k-points) and 3.1 min (2,304 k-points) on 16 vCPUs (AMD EPYC).", "r²SCAN+rVV10 single point (9 atoms, 640 k-points, spin-polarised): 66 s on 16 vCPUs (AMD EPYC).", "Together these used 93 vCPU-minutes."]}}